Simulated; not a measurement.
{"formula": "Y2Mo3Ge4", "space_group": "P2_1/c", "property": "plasma frequency and Fermi velocity", "method": {"name": "r²SCAN", "program": "The DFT code and BoltzTraP2 26.3.1", "known_error": "In our tests on 28 metals, its plasma frequencies missed the measured ones by 13% in the median and were mostly too high, most of all in the magnets Fe and FeSn, at 1.7 and 2.6 times the measured."}, "notes": ["BoltzTraP2 interpolated the bands from 1358 irreducible k-points. The sums over the Fermi surface are at 300 K, without spin–orbit coupling. The plasma frequency is Drude's, unscreened. All electrons are taken to have one mean free path λ, which isn't calculated. Correlations that make electrons heavier are left out."], "caution": "The crystal's structure or ground state is in some doubt; see the notes after the results.", "structure": {"cell": {"a": 6.967, "b": 7.035, "c": 6.886, "beta": 109.26}, "sites": [["Y", "4e", 0.3087, 0.1723, 0.4423], ["Mo", "2a", 0, 0, 0], ["Mo", "4e", 0.2503, 0.6578, 0.2525], ["Ge", "4e", 0.0056, 0.6364, 0.8687], ["Ge", "4e", 0.408, 0.5475, 0.6406]], "relaxed_in": "r²SCAN", "starting_structure": "a calculated one from the Alexandria database"}, "values": {"plasma_frequency_eV": 1.6, "rms_fermi_velocity_1e5_m_per_s": 2.33, "resistivity_times_mean_free_path_1e-16_ohm_m2": 48.7, "lowest_plasma_frequency_eV": 1.36, "highest_plasma_frequency_eV": 1.72, "resistivity_times_mean_free_path_along_best_axis_1e-16_ohm_m2": 42.3, "resistivity_times_mean_free_path_along_worst_axis_1e-16_ohm_m2": 66.5}, "ground_state": {"method": "r²SCAN", "program": "dft", "energy_above_hull_meV_per_atom": 12, "magnetic_order": "none"}, "notes_on_the_results": {"notes": ["The plasma frequency is 1.72 eV at 3° from the normal to the ab plane, 1.70 along b and 1.36 at 3° from a, with a root mean square of 1.60. On their own k-mesh, these sums have 0.32 states per eV and atom at the Fermi level.", "The resistivity times λ is 42.3 × 10⁻¹⁶ Ω m² at 2° from the normal to the ab plane, 43.6 along b and 66.5 at 2° from a, with a harmonic mean of 48.7.", "The remaining notes are on the crystal's structure and ground state.", "The crystal lies 12 meV per atom above another structure of this formula, one built by analogy with a form of Lu₂Mo₃Si₄, in space group Pnma."]}, "run_times": {"this_property": ["r²SCAN single point with band energies, 8 runs (18 atoms, 144 k-points): from 19 s (bands at 75 k-points) to 2.2 min (bands at 320 k-points) on 16 vCPUs, summing to 8.3 min.", "BoltzTraP2, band interpolation and Boltzmann transport, 4 runs (18 atoms, 6 bands): from 2 s (75 irreducible k-points) to 7 s (1,358 irreducible k-points) on 4 vCPUs (AMD EPYC), summing to 14 s.", "Together these used 2.2 vCPU-hours."]}}